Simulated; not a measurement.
{"formula": "Cr3N2", "space_group": "R-3c", "property": "Bader charges", "method": {"name": "r²SCAN, with Bader's analysis of the density", "program": "our DFT code", "known_error": "In our tests on over 100 crystals, our DFT code's and VASP's mean charges of an element differed by 0.01 e in the median, and by about 0.3 e at most, in perchlorates, where our DFT code's match a calculation with all the electrons."}, "notes": ["Sites are numbered by element in the order of the structure's list, and are given only where an element's atoms differ by 0.05 e or more.", "A range is over the atoms of one site, which the magnetic order or its distortion makes unlike.", "A Bader charge is not an oxidation state: in a salt it's usually smaller, and in an alloy it also counts how the atoms share the space.", "Our own script averages the atoms' charges, and gives any maximum of the density on a bond between two like atoms of a non-metal or metalloid to those atoms.", "Electrons between the atoms, as in an electride, count as an atom's unless the density has a maximum there.", "The remaining notes are on the crystal's structure and ground state.", "r²SCAN can give a metal moments that are too large, or that the real one lacks, and can choose the wrong order.", "r²SCAN puts the magnetic metals Cr, Fe and Co too low in energy beside many of their compounds, so this crystal's energy above the hull may be too high."], "caution": "The crystal's structure or ground state is in some doubt; see the notes after the results.", "structure": {"cell": {"a": 4.866, "c": 14.393}, "sites": [["Cr", "18e", 0.3239, 0, 0.25], ["N", "12c", 0, 0, 0.1588]], "relaxed_in": "r²SCAN", "starting_structure": "a calculated one from the Alexandria database"}, "values": {"mean_charges_e": {"Cr": 1.07, "N": -1.61}, "charges_of_unlike_sites_e": {"Cr": {"from": 0.99, "to": 1.11}}, "mean_basin_volumes_Å3": {"Cr": 10.0, "N": 9.6}}, "ground_state": {"method": "r²SCAN", "program": "our DFT code", "energy_above_hull_meV_per_atom": 233, "magnetic_order": "ferrimagnetic", "kind_of_order_is_decided_in_this_method": false}, "notes_on_the_results": {"notes": ["The remaining notes are on the crystal's structure and ground state.", "Another structure of this formula, one from the Materials Project in space group I4/mmm, lies 149 meV per atom below the crystal.", "The magnetic order is undecided, since the lowest states are too close to rank with confidence.", "A non-collinear magnetic order, of which none was calculated, is likely to be lower.", "In its magnetic order, a distortion strains the crystal by up to 1.7% and shifts atoms by up to 0.04 Å, which is averaged out in the structure that is given."]}, "run_times": {"this_property": ["Our DFT code, r²SCAN single point with Bader charges (10 atoms, 1,024 k-points, spin-polarised): 40 s on 16 vCPUs (AMD EPYC)."]}}